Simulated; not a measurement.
{"formula": "BaLaGaO4", "space_group": "P2_12_12_1", "property": "refractive index and optical absorption", "method": {"name": "r²SCAN by independent particles, moved to HSE06's gap, without excitons, local fields, phonons or spin–orbit coupling", "program": "dft", "known_error": "In our tests on 54 crystals with direct gaps over 1.2 eV, it missed the refractive index measured below the gap by 3% on average, while Abbe numbers were about a quarter too high, and absorption near the edge was often only half the measured."}, "notes": ["r²SCAN misplaces the f levels of La, so the transitions from or to them are unreliable.", "The remaining notes are on the crystal's structure and ground state.", "The gap in r²SCAN is typically 20 to 30% too narrow, by our tests."], "structure": {"cell": {"a": 5.913, "b": 7.264, "c": 10.011}, "sites": [["Ba", "4a", 0.0096, 0.0812, 0.4207], ["La", "4a", 0.0146, 0.2469, 0.7997], ["Ga", "4a", 0.0143, 0.5317, 0.4158], ["O", "4a", 0.0016, 0.4007, 0.5746], ["O", "4a", 0.1473, 0.7516, 0.4633], ["O", "4a", 0.2415, 0.4421, 0.3043], ["O", "4a", 0.2457, 0.9879, 0.1808]], "relaxed_in": "r²SCAN", "starting_structure": "a measured one from the Crystallography Open Database"}, "values": {"refractive_index_at_long_wavelengths": 1.95, "electronic_permittivity": 3.81, "refractive_index_at_589_nm": 1.99, "refractive_index_at_589_nm_by_polarisation": {"along a": 1.97, "along b": 2.0, "along c": 1.99}, "birefringence_at_long_wavelengths": 0.026, "birefringence_at_589_nm": 0.029, "abbe_number": 41, "onset_of_direct_absorption_at_1_per_μm_eV": 5.73, "onset_above_band_gap_eV": 0.07, "onset_of_direct_absorption_at_10_per_μm_eV": 6.27, "direct_absorption_at_589_nm_per_μm": 0, "efficiency_of_an_ideal_solar_cell_0.5_μm_thick_by_direct_absorption_percent": 0.0}, "ground_state": {"method": "r²SCAN", "program": "dft", "energy_above_hull_meV_per_atom": 0, "magnetic_order": "none"}, "notes_on_the_results": {"notes": ["Every transition is moved up by 0.93 eV, which makes the least direct gap 5.67 eV, as in HSE06. That is also its band gap.", "The transition across r²SCAN's least direct gap, at Γ, is allowed: its Kane energy 2|p|²/m is 1.2 eV, as a mean over polarisations (0.00 along a, 0.00 along b and 3.6 along c). Another strong transition lies only 0.06 eV higher, and isn't counted.", "Some polarisation reaches 1 per μm at 5.69 eV, and at 5.82 eV all of them do, a spread of 0.14 eV. By axis, it is first reached at 5.82 eV along a, 5.72 eV along b and 5.69 eV along c.", "Up to 13 eV, the mean ε₂, smoothed, has a peak of 5.4 at 7.7 eV.", "The onsets share the error of HSE06's gap. In our tests on crystals other than halides to which it gave 4 to 6 eV, HSE06 missed 14 measured band gaps by 0.4 eV on average, nearly always too narrow, and 28 edges of absorption by as much, either way."]}, "run_times": {"this_property": ["HSE06 single point with band energies (28 atoms, 18 k-points, bands at 2 k-points): 2.1 min on 16 vCPUs (AMD EPYC).", "r²SCAN single point with independent-particle optics, 2 runs (28 atoms, 54 k-points): 2.0 min (1 k-point for the optics, 124 empty bands) and 35 min (158 empty bands) on 4 vCPUs (Intel Xeon).", "Together these used 3.0 vCPU-hours."]}}